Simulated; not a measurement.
{"formula": "PtSbSe", "space_group": "P3m1", "property": "Mössbauer parameters", "of": {"nucleus": "121Sb"}, "method": {"name": "r²SCAN", "program": "dft", "known_error": "In our tests its isomer shifts missed 16 measured ones by 0.5 mm/s on average, and its quadrupole couplings missed 83 measured ones of various elements, three of them Sb's, by 10% in the median."}, "notes": ["The parameters are for atoms at rest. Velocities are for the γ ray of 37.13 keV. The coupling is eQVzz, for the ground level's tabulated quadrupole moment Q of −543 mb (Stone, IAEA, INDC(NDS)-0833, 2021).", "The isomer shift is against InSb, from the density at the nucleus by a straight line that is fitted to the measured shifts of 16 sites. In our tests that line put InSb itself at +0.47 mm/s, and not at zero. How well it ranks similar crystals hasn't been tested.", "Spin–orbit coupling is left out, which can move the gradients at and beside Pt and Sb. In our tests it moved some heavy elements' by next to nothing, and Bi's in Bi₂Se₃ by over half."], "caution": "The crystal's structure or ground state is in some doubt; see the notes after the results.", "values": {"sites": {"Sb": {"isomer_shift_mm_per_s": -1.92, "quadrupole_coupling_mm_per_s": -3.41, "Vzz_1e21_V_per_m2": 7.77, "asymmetry": 0, "Vzz_axis": "along c"}}}, "structure": {"cell": {"a": 3.916, "c": 4.981}, "sites": [["Pt", "1a", 0, 0, 0], ["Sb", "1b", "1/3", "2/3", 0.2707], ["Se", "1c", "2/3", "1/3", 0.7356]], "relaxed_in": "r²SCAN", "starting_structure": "a calculated one from the Alexandria database"}, "ground_state": {"method": "r²SCAN", "program": "dft", "energy_above_hull_meV_per_atom": 104, "magnetic_order": "none"}, "notes_on_the_results": {"notes": ["By Löwdin's projections, Sb's valence shell holds 1.79 s and 2.99 p electrons, of which the p orbital along the axis of Vzz holds 0.96 electrons, and the two across it 1.01 each on average. These counts move charge from anions to cations, so they compare only between sites with like neighbours, and to about 0.03 electron. In our tests an imbalance of under 0.2 electron followed the gradient poorly. In a few test crystals an s electron was worth about −19 mm/s of shift, and a p electron +1.", "The remaining notes are on the crystal's structure and ground state.", "Another structure of this formula, one from the Materials Project in space group P2_13, lies 82 meV per atom below the crystal."]}, "run_times": {"this_property": ["r²SCAN single point with electric field gradients (3 atoms, 18,000 k-points): 14 s on 16 vCPUs (AMD EPYC).", "r²SCAN single point with electric field gradients (3 atoms, 6,174 k-points): 50 s on 4 vCPUs (Intel Xeon).", "r²SCAN single point (3 atoms, 3,757 k-points): 44 s on 4 vCPUs (Intel Xeon).", "Together these used 10 vCPU-minutes."]}}